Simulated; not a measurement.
{"series": "Ions by the loss of L from CoHL (L neutral), in the gas", "what_changes": "the ligand L", "about": "These values are gathered from the members' own records, and the series may have further members that aren't given here. A pair of members is compared in the methods that have both. The methods disagree on it if two put it in opposite orders, each by more than any stated margin, and it's otherwise too close to tell if one is within that margin. Signs are counted likewise. A percentage is null where the mean size is within the margin. Agreement between methods doesn't show that they're right.", "quantities": [{"quantity": "the threshold at 0 K of dissociative ionisation, in eV", "methods_and_checks": ["A threshold is the least energy that an electron has to bring for the parts at rest, with no barrier or resonance calculated, and a negative one means that the step gives out energy. Single points in PySCF, in a triple-zeta basis with diffuse functions (quadruple zeta for CCSD(T)), on ωB97X-D3(BJ) structures, with a shared spin–orbit shift and, unless the value is vertical, zero-point energy. A member may never have been made. Each ion has the lowest form that any start reached. Other isomers weren't searched for, and may lie lower. The check that follows covers only the members that are marked as within it. On 16 measured thresholds of dissociative ionisation (of halomethanes, three hydrides and three carbonyls), ωB97M-V is off by a mean of 0.25 eV (2.1%), which passes the limit of 3% that was set beforehand, as do its trends."], "members": [{"member": "e⁻ + CoH(cod) → CoH⁺ + cod + 2 e⁻ (L = cod, 1,5-cyclooctadiene)", "note": "The methods disagree on the spin of CoH(cod): the singlet is lower in B2GP-PLYP-D3(BJ), by up to 0.25 eV. The relaxed CoH(cod) is taken as the triplet in every method. In the reference determinant of B2GP-PLYP-D3(BJ), CoH(cod) is a mixture of spins (⟨S²⟩ is 2.61, against 2.00 for a pure triplet), which makes B2GP-PLYP-D3(BJ) less sure. Its own record has more doubts.", "ωB97M-V": 9.55, "PBE0-D3(BJ)": 9.64, "r²SCAN-D4": 10.26}, {"member": "e⁻ + CoH(chd) → CoH⁺ + chd + 2 e⁻ (L = chd, 1,3-cyclohexadiene)", "note": "CCSD(T) is unsure, since its triples move it by 0.63 eV for this value. In the reference determinant of CCSD(T), CoH(chd) is a mixture of spins (⟨S²⟩ is 2.37, against 2.00 for a pure triplet), which makes CCSD(T) and B2GP-PLYP-D3(BJ) less sure.", "ωB97M-V": 9.58, "PBE0-D3(BJ)": 9.68, "r²SCAN-D4": 10.26, "B2GP-PLYP-D3(BJ)": 9.33, "CCSD(T)": 9.9}, {"member": "e⁻ + CoH(CO) → CoH⁺ + CO + 2 e⁻ (L = CO, carbonyl)", "note": "CCSD(T) is unsure, since its triples move it by 0.68 eV for this value.", "ωB97M-V": 9.3, "PBE0-D3(BJ)": 9.53, "r²SCAN-D4": 10.14, "B2GP-PLYP-D3(BJ)": 9.85, "CCSD(T)": 9.49}]}, {"quantity": "the threshold at 0 K of dissociative attachment, with the electron on what remains, in eV", "methods_and_checks": ["A threshold is the least energy that an electron has to bring for the parts at rest, with no barrier or resonance calculated, and a negative one means that the step gives out energy. Single points in PySCF, in a triple-zeta basis with diffuse functions (quadruple zeta for CCSD(T)), on ωB97X-D3(BJ) structures, with a shared spin–orbit shift and, unless the value is vertical, zero-point energy. A member may never have been made. Each ion has the lowest form that any start reached. Other isomers weren't searched for, and may lie lower. Thresholds of attachment aren't checked against measurements."], "members": [{"member": "e⁻ + CoH(cod) → CoH⁻ + cod (L = cod, 1,5-cyclooctadiene)", "note": "The methods disagree on the spin of CoH(cod): the singlet is lower in B2GP-PLYP-D3(BJ), by up to 0.25 eV. The relaxed CoH(cod) is taken as the triplet in every method. The methods disagree on the spin of CoH⁻: the doublet is lower in B2GP-PLYP-D3(BJ), by up to 0.23 eV. The relaxed CoH⁻ is taken as the quartet in every method. Its own record has more doubts.", "ωB97M-V": 0.98, "PBE0-D3(BJ)": 1.04, "r²SCAN-D4": 1.31, "B2GP-PLYP-D3(BJ)": 0.98}, {"member": "e⁻ + CoH(chd) → CoH⁻ + chd (L = chd, 1,3-cyclohexadiene)", "note": "The methods disagree on the spin of CoH⁻: the doublet is lower in B2GP-PLYP-D3(BJ), by up to 0.23 eV. The relaxed CoH⁻ is taken as the quartet in every method. In the reference determinant of CCSD(T), CoH(chd) is a mixture of spins (⟨S²⟩ is 2.37, against 2.00 for a pure triplet), which makes CCSD(T) and B2GP-PLYP-D3(BJ) less sure.", "ωB97M-V": 1.01, "PBE0-D3(BJ)": 1.08, "r²SCAN-D4": 1.32, "B2GP-PLYP-D3(BJ)": 1.13, "CCSD(T)": 1.35}, {"member": "e⁻ + CoH(CO) → CoH⁻ + CO (L = CO, carbonyl)", "note": "The methods disagree on the spin of CoH⁻: the doublet is lower in B2GP-PLYP-D3(BJ), by up to 0.23 eV. The relaxed CoH⁻ is taken as the quartet in every method.", "ωB97M-V": 0.73, "PBE0-D3(BJ)": 0.93, "r²SCAN-D4": 1.19, "B2GP-PLYP-D3(BJ)": 1.66, "CCSD(T)": 0.94}], "agreement": {"margin": 0.05, "all methods": {"on_each_member's_sign": {"agree": 3, "disagree": 0}, "on_each_pair's_order": {"agree": 0, "disagree": 2, "too_close_to_tell": 1}}, "PBE0-D3(BJ) against ωB97M-V": {"on_each_member's_sign": {"agree": 3, "disagree": 0}, "on_each_pair's_order": {"agree": 2, "disagree": 0, "too_close_to_tell": 1}, "mean_difference": 0.11, "mean_absolute_difference_as_percent_of_the_mean_size": 12.1, "mean_absolute_difference_in_changes_between_members_as_percent_of_their_mean_size": 50.0}, "r²SCAN-D4 against ωB97M-V": {"on_each_member's_sign": {"agree": 3, "disagree": 0}, "on_each_pair's_order": {"agree": 2, "disagree": 0, "too_close_to_tell": 1}, "mean_difference": 0.367, "mean_absolute_difference_as_percent_of_the_mean_size": 40.4, "mean_absolute_difference_in_changes_between_members_as_percent_of_their_mean_size": 53.6}, "B2GP-PLYP-D3(BJ) against ωB97M-V": {"on_each_member's_sign": {"agree": 3, "disagree": 0}, "on_each_pair's_order": {"agree": 0, "disagree": 2, "too_close_to_tell": 1}, "mean_difference": 0.35, "mean_absolute_difference_as_percent_of_the_mean_size": 38.6, "mean_absolute_difference_in_changes_between_members_as_percent_of_their_mean_size": 332.1}, "CCSD(T) against ωB97M-V": {"on_each_member's_sign": {"agree": 2, "disagree": 0}, "on_each_pair's_order": {"agree": 1, "disagree": 0}, "mean_difference": 0.275, "mean_absolute_difference_as_percent_of_the_mean_size": 31.6, "mean_absolute_difference_in_changes_between_members_as_percent_of_their_mean_size": 46.4}}}]}